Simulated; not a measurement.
{"material": "amorphous Ta₄₄Ge₄₀Hf₁₆ oxide", "family": "optical oxide films and glasses", "design": {"base": "Ta", "second": "Ge", "second_percent": 40, "third": "Hf", "third_percent": 16, "fourth": null, "fourth_percent": 0}, "nominal_atomic_percent": {"Ge": 12.42, "Hf": 4.97, "O": 68.94, "Ta": 13.66}, "method": "One cell of this glass, which learned potentials quenched from the melt and DFT then relaxed. One cell's values scatter about the glass's. Springs kept the hot anions from pairing. So fast a quench leaves more disorder than a real glass has, and the composition may really crystallise or unmix. VASP then calculated the cells in r²SCAN+rVV10 at one k-point, without spin. A cell counts as relaxed if no force is over 0.15 eV/Å. A learned potential proposes how the ions follow a strain or a field, and directions in which it slides are pinned. That can leave one cell's modulus a fifth too high. The moduli are Voigt's averages, an upper bound. Neighbours are counted within 1.32 times the cation's usual distance to its three nearest anions, and their means are over the cations. The mean bond length averages each kind of bond's median. The formation energy is from the elements' crystals and molecules, whose runs had their own cutoff and k-meshes, with no correction. The electrons' responses are plain r²SCAN's. The spectrum is of independent electrons on a finer mesh, with the empty bands raised by HSE06's shift. Tauc's line is fitted where α is 30,000 to 200,000 per cm, and no gap is given where it ends well below the cells' lowest transitions. The index is at 633 nm, from ε∞ in a finite field, with that spectrum's dispersion.", "check_against_measurements": {"summary": "Against measurements on dense films and bulk glasses of oxides and oxynitrides, this method's mean error, and its root-mean-square error in a change, were: density 1% low and 5% (45 cases); Young's modulus 18% low and 21% (29 cases); index 1% high and 3% (34 cases); dielectric constant κ 3% low and 37% (76 cases); Tauc gap 13% low and 23% (31 cases, and 1 with no value). Over amorphous materials of all sorts, they were 1% high and 2% for 50 bond lengths, and 1% high and 13% for 53 coordination numbers. No formation energy or thermal conductivity was compared.", "properties": {"density": {"bar": "met", "least_change_taken_as_resolved": "12%"}, "Young's modulus": {"bar": "missed, with an error in a change of 21% (23% among films), against a bar of 11% and 64% for predicting no change", "least_change_taken_as_resolved": "26%"}, "refractive index": {"bar": "missed, with an error in a change of 4.1% among films, against a bar of 3.5% and 19% for predicting no change", "least_change_taken_as_resolved": "7%"}, "dielectric constant κ": {"bar": "missed, with an error in a change of 37% (45% among films), against a bar of 15% and 90% for predicting no change", "least_change_taken_as_resolved": "57%"}, "Tauc gap": {"bar": "missed, with an error in a change of 23%, against a bar of 9% and 39% for predicting no change", "least_change_taken_as_resolved": "26%"}, "mean bond length": {"bar": "missed, with an error in a change of 2.7% among films, against a bar of 2% and 22% for predicting no change", "least_change_taken_as_resolved": "4%"}, "mean coordination number": {"bar": "missed, with an error in a change of 13% (15% among films), against a bar of 10% and 69% for predicting no change", "least_change_taken_as_resolved": "17%"}}}, "atoms_in_the_cell": {"Ge": 12, "Hf": 5, "O": 69, "Ta": 14}, "density_g_per_cm3": 5.792, "youngs_modulus_gpa": 68.178, "mean_coordination": 4.871, "mean_bond_length_angstrom": 1.88, "formation_energy_ev_per_atom": -2.633, "static_dielectric_constant": 10.528, "refractive_index": 1.844, "tauc_gap_ev": 5.163, "bulk_modulus_gpa": 46.68, "shear_modulus_gpa": 27.128, "electronic_dielectric_constant": 3.298, "hse06_gap_between_levels_at_gamma_ev": 5.074, "failures": [], "structure_from_the_learned_potential": {"cubic_cell_side_angstrom": 11.609, "positions_angstrom": {"Ge": [[3.094, 8.193, 10.675], [3.003, 10.956, 0.518], [6.239, 1.233, 10.903], [1.072, 2.564, 7.416], [8.941, 7.333, 4.864], [1.632, 0.77, 9.628], [7.626, 10.281, 11.343], [10.086, 2.321, 2.16], [4.509, 1.161, 2.896], [8.28, 3.507, 9.628], [5.356, 3.471, 1.216], [0.595, 6.904, 0.526]], "Hf": [[1.188, 1.778, 4.116], [9.532, 6.508, 9.706], [5.511, 10.042, 8.88], [8.656, 3.858, 4.547], [3.534, 4.234, 3.903]], "O": [[6.594, 9.288, 10.394], [3.565, 6.204, 4.247], [5.386, 8.023, 7.769], [9.531, 11.231, 7.414], [11.476, 9.403, 7.828], [2.849, 0.519, 10.853], [6.924, 3.333, 8.556], [3.715, 9.414, 0.205], [7.467, 9.394, 7.61], [0.573, 5.739, 1.871], [5.527, 1.682, 6.85], [3.652, 9.407, 9.21], [1.411, 11.396, 3.718], [10.65, 4.245, 4.165], [1.856, 2.101, 5.974], [9.161, 4.743, 8.489], [9.389, 8.462, 9.34], [8.801, 11.113, 10.256], [9.8, 2.526, 9.546], [0.486, 4.215, 7.255], [9.802, 1.125, 0.878], [2.012, 8.704, 3.484], [6.982, 10.166, 5.048], [8.629, 9.543, 0.942], [7.036, 3.967, 5.714], [7.363, 6.565, 9.389], [6.622, 4.585, 0.828], [5.071, 5.102, 7.983], [4.386, 7.009, 10.295], [8.855, 2.267, 3.373], [8.997, 6.861, 1.02], [10.584, 9.917, 3.027], [4.029, 11.564, 1.77], [4.376, 3.826, 5.64], [7.8, 2.076, 10.771], [10.982, 1.042, 4.954], [8.09, 5.105, 3.088], [3.145, 2.104, 3.432], [1.527, 8.325, 9.761], [4.097, 4.344, 1.984], [11.304, 1.509, 7.637], [4.533, 8.511, 5.149], [9.822, 3.853, 1.328], [5.34, 10.614, 6.925], [10.358, 6.991, 3.616], [9.597, 3.158, 6.375], [6.709, 11.595, 0.473], [2.287, 7.13, 0.286], [1.921, 2.355, 8.948], [5.795, 2.261, 2.442], [5.066, 2.441, 11.415], [1.093, 6.627, 5.01], [11.501, 8.303, 1.404], [2.327, 8.43, 6.677], [7.981, 1.047, 5.792], [8.615, 4.809, 10.816], [8.304, 8.272, 3.459], [5.695, 0.302, 9.544], [1.875, 11.229, 8.339], [0.027, 0.544, 10.341], [7.233, 7.291, 5.557], [10.709, 6.551, 8.003], [0.139, 2.118, 2.473], [11.119, 6.4, 10.894], [9.614, 8.475, 6.039], [1.361, 10.631, 1.06], [5.183, 0.414, 4.293], [9.285, 5.724, 5.671], [1.573, 4.097, 3.971]], "Ta": [[0.236, 5.566, 3.693], [6.223, 8.772, 6.014], [8.413, 5.085, 1.222], [9.424, 9.364, 7.682], [2.766, 7.732, 4.918], [9.891, 1.216, 6.383], [9.583, 8.434, 2.118], [5.61, 6.597, 8.938], [0.817, 9.974, 2.725], [1.654, 9.348, 8.185], [10.373, 4.987, 7.092], [9.839, 1.011, 10.649], [6.266, 0.26, 5.778], [5.755, 3.556, 6.932]]}}, "structure_relaxed_by_dft": {"cubic_cell_side_angstrom": 11.569, "positions_angstrom": {"Ge": [[3.107, 8.158, 10.662], [3.034, 10.918, 0.515], [6.211, 1.246, 10.829], [1.141, 2.593, 7.394], [8.921, 7.332, 4.863], [1.653, 0.79, 9.606], [7.553, 10.238, 11.304], [10.015, 2.274, 2.156], [4.526, 1.185, 2.857], [8.273, 3.486, 9.579], [5.286, 3.52, 1.126], [0.611, 6.878, 0.519]], "Hf": [[1.18, 1.763, 4.098], [9.487, 6.483, 9.704], [5.51, 9.995, 8.82], [8.622, 3.834, 4.546], [3.51, 4.213, 3.834]], "O": [[6.525, 9.222, 10.37], [3.501, 6.164, 4.224], [5.373, 7.974, 7.74], [9.536, 11.216, 7.493], [11.421, 9.362, 7.872], [2.887, 0.543, 10.826], [6.891, 3.323, 8.536], [3.763, 9.381, 0.208], [7.417, 9.413, 7.607], [0.569, 5.704, 1.855], [5.48, 1.655, 6.853], [3.639, 9.349, 9.176], [1.43, 11.354, 3.683], [10.59, 4.202, 4.087], [1.905, 2.119, 5.938], [9.167, 4.73, 8.471], [9.302, 8.448, 9.377], [8.742, 11.039, 10.204], [9.759, 2.463, 9.442], [0.538, 4.242, 7.257], [9.743, 1.08, 0.867], [1.958, 8.65, 3.482], [6.956, 10.122, 5.019], [8.558, 9.524, 0.952], [7.047, 3.965, 5.757], [7.339, 6.505, 9.348], [6.556, 4.646, 0.776], [4.98, 5.057, 7.941], [4.378, 6.953, 10.265], [8.802, 2.22, 3.397], [8.987, 6.843, 0.991], [10.527, 9.919, 3.005], [4.052, 11.495, 1.791], [4.413, 3.788, 5.535], [7.787, 2.079, 10.751], [10.967, 1.037, 4.97], [8.024, 5.072, 3.082], [3.132, 2.097, 3.382], [1.501, 8.327, 9.805], [4.008, 4.369, 1.894], [11.349, 1.517, 7.632], [4.494, 8.447, 5.121], [9.728, 3.801, 1.318], [5.271, 10.559, 6.866], [10.336, 6.999, 3.601], [9.627, 3.17, 6.36], [6.639, 11.568, 0.461], [2.312, 7.104, 0.33], [1.996, 2.373, 8.926], [5.766, 2.33, 2.367], [5.032, 2.479, 11.285], [1.045, 6.562, 5.054], [11.459, 8.281, 1.391], [2.302, 8.373, 6.687], [7.981, 1.044, 5.857], [8.612, 4.781, 10.781], [8.261, 8.235, 3.444], [5.721, 0.298, 9.458], [1.879, 11.195, 8.32], [0.047, 0.555, 10.316], [7.212, 7.255, 5.557], [10.653, 6.593, 7.99], [0.117, 2.092, 2.461], [11.108, 6.353, 10.843], [9.573, 8.487, 6.043], [1.376, 10.579, 1.02], [5.244, 0.492, 4.26], [9.301, 5.713, 5.637], [1.553, 4.066, 3.954]], "Ta": [[0.222, 5.535, 3.676], [6.171, 8.735, 5.985], [8.356, 5.079, 1.215], [9.392, 9.341, 7.718], [2.707, 7.684, 4.919], [9.9, 1.227, 6.421], [9.546, 8.426, 2.108], [5.582, 6.535, 8.905], [0.801, 9.94, 2.687], [1.658, 9.312, 8.202], [10.381, 5.009, 7.08], [9.794, 0.972, 10.593], [6.266, 0.256, 5.775], [5.71, 3.529, 6.913]]}}, "run_times": ["melt and quench on the learned potential PET-MAD-S 1.6 (with VASP's single points, to correct its pressure), 6 runs (100 to 103 atoms): 14,549 to 19,419 s each on 4 vCPUs (AMD EPYC).", "r²SCAN+rVV10 relaxation in VASP, 6 runs (100 to 103 atoms): 1,443 to 5,168 s each on 16 vCPUs (AMD EPYC, Intel Xeon).", "r²SCAN response to a field in VASP, 4 runs (100 to 103 atoms): 1,301 to 4,278 s each on 16 vCPUs (AMD EPYC, Intel Xeon).", "r²SCAN+rVV10 force constants in VASP, 4 runs (100 to 103 atoms): 1,048 to 1,950 s each on 16 vCPUs (AMD EPYC).", "r²SCAN+rVV10 elastic constants in VASP, 6 runs (100 to 103 atoms): 1,784 to 2,863 s each on 16 vCPUs (AMD EPYC, Intel Xeon).", "HSE06 levels in VASP, 4 runs (100 to 103 atoms): 342 to 561 s each on 16 vCPUs (AMD EPYC).", "r²SCAN optical spectrum in VASP, 4 runs (100 to 103 atoms): 677 to 1,023 s each on 16 vCPUs (AMD EPYC, Intel Xeon).", "r²SCAN response to a field in VASP (again, by damped steps, as the Born charges had missed their sum rule) (103 atoms): 5,026 s on 16 vCPUs (AMD EPYC)."]}